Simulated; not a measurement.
{"formula": "YbMgNiH4", "space_group": "P2_13", "property": "Seebeck coefficient against doping and temperature", "of": {"carriers": "electrons"}, "method": {"name": "Boltzmann equation at a constant relaxation time, on HSE06's bands with spin–orbit coupling, as our own script fitted them to its levels and r²SCAN's", "program": "The DFT code and BoltzTraP2 26.3.1", "known_error": "In our tests on 16 doped crystals with gaps under 1 eV in r²SCAN, it missed 66 measured coefficients by 20 μV/K in the median, and nine in ten by under 70."}, "notes": ["BoltzTraP2 interpolated the bands from 100 k-points that symmetry leaves distinct, and misses further points near the edges by about 1 meV.", "Each mass is that of one parabolic band with as many electrons and the same conductivity or Seebeck coefficient.", "While one sign of carrier conducts, the coefficient depends on how the relaxation time changes with energy, and not on its length. The second set of values has scattering in proportion to the density of states, which in doped crystals missed measurements by more, nearly always falling short, and sometimes had the wrong sign.", "Doping only moves the Fermi level in the static crystal's bands, which is crude at 10²¹ per cm³. Phonon drag and polarons are left out, and whether the crystal can be so doped or so heated isn't calculated.", "The remaining notes are on the crystal's structure and ground state.", "r²SCAN binds trivalent Yb too weakly, by about 0.6 eV for each Yb atom beyond its usual error, and divalent YbCl₂ by 0.4, in our tests against measurement.", "r²SCAN puts ytterbium's filled 4f states too high, so the real gap may be much wider than r²SCAN's.", "With spin–orbit coupling a gap in r²SCAN is usually too narrow, so it needn't be nearer the real one than the gap without."], "caution": "Some of these results are doubtful; see the notes after them.", "structure": {"cell": {"a": 6.608}, "sites": [["Yb", "4a", 0.3501, 0.3501, 0.3501], ["Mg", "4a", 0.6585, 0.6585, 0.6585], ["Ni", "4a", 0.0444, 0.0444, 0.0444], ["H", "4a", 0.9069, 0.9069, 0.9069], ["H", "12b", 0.0604, 0.5584, 0.2408]], "relaxed_in": "r²SCAN", "starting_structure": "a calculated one from the Materials Project"}, "values": {"net_doping_per_cm3": [1e+18, 1e+19, 1e+20, 1e+21], "seebeck_coefficient_microvolt_per_K": {"300 K": [-683, -485, -290, -115], "600 K": [-760, -561, -364, -170], "900 K": [-794, -596, -398, -201]}, "seebeck_coefficient_with_scattering_by_density_of_states_microvolt_per_K": {"300 K": [-616, -418, -228, -74], "600 K": [-712, -514, -318, -135], "900 K": [-761, -563, -365, -174]}, "conductivity_over_relaxation_time_1e18_per_ohm_m_s": {"300 K": [0.025, 0.25, 2.5, 23], "600 K": [0.021, 0.21, 2.1, 19], "900 K": [0.017, 0.17, 1.7, 16]}, "fermi_level_above_the_conduction_band_bottom_eV": {"300 K": [-0.14, -0.08, -0.01, 0.07], "600 K": [-0.34, -0.22, -0.1, 0.04], "900 K": [-0.56, -0.38, -0.2, 0.0]}, "conductivity_mass_in_electron_masses": {"300 K": [1.1, 1.1, 1.1, 1.2], "600 K": [1.4, 1.4, 1.4, 1.5], "900 K": [1.6, 1.6, 1.7, 1.8]}, "seebeck_mass_in_electron_masses": {"300 K": [4.4, 4.4, 4.4, 4.3], "600 K": [3.9, 3.9, 3.9, 3.7], "900 K": [3.4, 3.4, 3.4, 3.2]}, "highest_power_factor_over_relaxation_time_1e10_W_per_m_K2_s": {"300 K": 32, "600 K": 55, "900 K": 64}, "doping_at_that_power_factor_per_cm3": {"300 K": 6e+20, "600 K": 9e+20, "900 K": 1e+21}, "seebeck_coefficient_at_that_power_factor_microvolt_per_K": {"300 K": -152, "600 K": -180, "900 K": -201}, "gap_of_these_bands_eV": 1.86}, "ground_state": {"method": "r²SCAN", "program": "dft", "energy_above_hull_meV_per_atom": 24, "magnetic_order": "none"}, "notes_on_the_results": {"notes": ["The bands are r²SCAN's, corrected by a fit to HSE06's own levels at 34 k-points. Near the edges the fit misses a point that is left out of it by about 4 meV, on average.", "The bands have a gap of 1.86 eV, against a gap of 0.38 eV in r²SCAN with spin–orbit coupling. HSE06 places f bands only roughly, so these results would be unreliable if the narrow f bands of Yb lay near a band edge, which this calculation doesn't tell.", "Within 0.3 eV of their bottom, the conduction bands have minima at X (3 valleys, shared by 2 bands), at Γ (one valley, 0.03 eV higher) and at Γ (one valley, shared by 2 bands, 0.07 eV higher). Near the valence band's top the fit misses one of HSE06's own levels by 33 meV. Valleys with a barrier of under 15 meV between them count as one.", "The highest power factor is sought among the dopings of 10¹⁷ to 10²¹ per cm³ that give the coefficient the carriers' own sign, and leave the Fermi level within 0.5 eV of the gap. At 900 K it is still rising at one of those limits."]}, "run_times": {"this_property": ["r²SCAN+SOC single point with band energies, 7 runs (28 atoms, 54 k-points): from 23 s (bands at 14 k-points) to 2.2 min (bands at 34 k-points) on 16 vCPUs (Intel Xeon), summing to 7.6 min.", "Gaussian-process model of a hybrid's correction to the bands, 3 runs: 1 to 2 s each on 4 vCPUs (AMD EPYC), summing to 4 s.", "HSE06+SOC single point with band energies, 5 runs (28 atoms, 3×3×3 k-mesh, bands at 6 k-points, light settings): 7.1 to 9.2 min each on 32 vCPUs (Intel Xeon), summing to 41 min.", "BoltzTraP2, band interpolation and Boltzmann transport (28 atoms, 48 bands, 100 irreducible k-points): 6 s on 4 vCPUs (AMD EPYC).", "BoltzTraP2, band interpolation and search for valleys (28 atoms, 48 bands, 100 irreducible k-points): 3 s on 4 vCPUs (AMD EPYC).", "Together these used 24 vCPU-hours."]}}